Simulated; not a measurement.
{"formula": "NbO2", "space_group": "I4_1/a", "property": "point defect", "of": {"defect": "S on O's site", "site": ["O", "16f", 0.1094, 0.3851, 0.4868]}, "method": {"name": "r²SCAN supercell at one k-point, searched from several starting structures in PBEsol, corrected for its size, and set against HSE06's band edges", "program": "VASP 6.6.1, with our DFT code for the band edges and the permittivity, and pydefect 0.10.1 for the correction"}, "notes": ["An electron that might trap itself beside it wasn't sought. Only the nearest neighbours are listed, so longer bonds may be left out.", "The remaining notes are on the crystal's structure and ground state.", "A crystal with this formula and space group has been made, but this one began from another, predicted structure, and needn't have the same arrangement of atoms."], "caution": "Some of these results are doubtful; see the notes after them.", "structure": {"origin_choice": 2, "cell": {"a": 9.688, "c": 5.991}, "sites": [["Nb", "16f", 0.0115, 0.0078, 0.2767], ["O", "16f", 0.1027, 0.4012, 0.0078], ["O", "16f", 0.1094, 0.3851, 0.4868]], "relaxed_in": "r²SCAN", "starting_structure": "a calculated one from the Open Quantum Materials Database"}, "values": {"stable_charges": null, "transition_levels": null, "formation_energy_with_fermi_level_at_valence_band_top_eV": null, "formation_energy_with_fermi_level_in_mid_gap_eV": null}, "ground_state": {"method": "r²SCAN", "program": "our DFT code", "energy_above_hull_meV_per_atom": 0, "magnetic_order": "none"}, "notes_on_the_results": {"notes": ["Charges from +2 to −2 were calculated, in a supercell of 72 atoms whose images lie 9.7 Å apart. There, at one mean-value k-point, away from Γ, VASP relaxed 17 defect structures with PBEsol, and then, with r²SCAN, the best at each charge that the defect held. A relaxation stops, often at its first step in the second functional, once it is predicted to gain under 4 meV more in the first or 8 meV in the second, and that gain is counted. One that runs out of steps may have up to 50 meV left. The size correction (after Kumagai and Oba) uses a static permittivity of 21 to 32 by axis. Of two sites it is on the one that is lowest at a charge of 0, by 0.22 eV in PBEsol. Its other charges were started only there, and on another site its levels may differ.", "The band edges are HSE06's, by our DFT code, 1.3 eV apart. Aligned by the mean electrostatic potential, HSE06's valence-band top lies 0.45 eV below r²SCAN's, and its conduction-band bottom 0.33 eV above r²SCAN's, whose gap is 0.50 eV with the supercell's settings. Unless it is said below, a deep level stays put while those edges move, so its depth changes by that edge's shift.", "The defect's levels aren't settled, since the search for a trapped hole found only one that is spread over many atoms, whose depth this method can't give.", "What follows is what came out all the same, and none of it is settled. As the Fermi level rises through the gap, the defect's charge goes from +2 to 0. (+2/0) isn't settled: at a charge of +1, its electron might trap itself in so polar a crystal, and no distortion that would trap it was calculated. Whatever that state's energy, the charges +2 and 0 cross 0.69 eV above the valence-band top and 0.59 eV below the conduction-band bottom. The charge of 0 may not be stable at all, since the state at a charge of +1 may lie lower.", "At a charge of 0, it has 3 Nb at 2.23 to 2.33 Å, where O had 3 Nb at 2.01 to 2.08 Å. At a charge of +2, it has 3 Nb at 2.27 to 2.34 Å and 1 O at 2.76 Å, where O had 3 Nb at 2.01 to 2.08 Å and 1 O at 2.76 Å, and lies 0.3 Å off the site.", "Formation energy, not settled: 2.52 eV with the Fermi level in mid-gap (1.24 eV at the valence-band top and 2.63 eV at the conduction-band bottom), under the conditions of growth that favour the defect most, with chemical potentials, counted from the elements at 0 K, of −1.34 eV for S and −3.52 eV for O, in equilibrium with solid Nb₁₂O₂₉ from the Materials Project and solid Nb₂S₃ from our own calculations.", "Not every starting structure settled in the search for a distortion that traps a hole at a charge of 0, so a lower state at a charge of +1 may have been missed.", "These further numbers aren't settled. A state at a charge of +1 isn't counted, since a carrier might trap itself more deeply. If it is counted, then by r²SCAN's own states, at +2, +1 and 0, the metastable (+2/+1) lies 0.48 eV below the conduction-band bottom.", "The remaining notes are on the crystal's structure and ground state.", "At its size, the gap in r²SCAN is typically 20 to 40% too narrow, by our tests, and can be under half the real one."], "on_the_method": {"known_error": "This sort of defect wasn't checked systematically, but donors' levels deeper than 0.1 eV were 0.4 eV from measured ones on average, and anion vacancies' 0.6 eV; formation energies were 0.5 eV off for Schottky and Frenkel pairs, nearly all in halides, and a like calculation of neutral oxygen vacancies was 0.8 eV off."}}, "run_times": {"this_property": ["Our DFT code, r²SCAN single point (24 atoms, 32 k-points): 9 s on 4 vCPUs (AMD EPYC).", "Our DFT code, HSE06 single point with band energies (24 atoms, 81 k-points, bands at 2 k-points): 2.3 min on 16 vCPUs (AMD EPYC).", "Our DFT code, r²SCAN single point with band energies (24 atoms, 81 k-points, bands at 4 k-points): 13 s on 4 vCPUs (AMD EPYC).", "Our DFT code, r²SCAN DFPT Γ-point phonons, permittivity and Born charges with their ground state (24 atoms, 160 k-points, further k-points of its own for the field's response): 1.9 min on 16 vCPUs (AMD EPYC).", "pydefect, finite-size charge corrections, 15 runs: 2 to 3 s each on 4 vCPUs, summing to 34 s.", "Its runs, timed or not, include those on the perfect crystal, and any on an element, but not those behind its hull of competing phases."]}}